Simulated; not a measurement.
{"formula": "Mg3Pd2In4", "space_group": "C2/m", "property": "optical response and colour of a metal", "method": {"name": "r²SCAN", "program": "dft", "known_error": "In our tests on 21 metals, its reflectance near 633 nm missed the measured one by 4 percentage points in the median, but by 19 to 28 in copper, TiN and AuAl₂, and in an earlier test by 38 in VN."}, "notes": ["The spectrum is that of independent particles, without local fields or spin–orbit coupling. The free electrons' damping isn't calculated, but taken as 0.1 eV. The transitions between bands are smeared by 0.1 eV, and their lifetimes, which would smooth peaks and dips, are left out.", "A reflectance is a flat surface's at normal incidence, and the colour is that of its mirror reflection in daylight. They and ε are means over polarisations. The film is free-standing and has that mean ε, and the sunlight is AM1.5G. The sphere is far smaller than the wavelength, and a value for a range is a mean over photon energy.", "The lowest plasmon is taken as the first energy at which ε₁ rises through zero with an ε₂ under 2, or under 5 if that zero is sharp. The strongest peak of energy loss can lie far higher. Over 8 eV ε₁ often grazes zero, so the plasmon can be many eV wide, and another zero could have counted. Its energy hasn't been tested against measurement."], "values": {"unscreened_plasma_energy_of_free_electrons_eV": 5.89, "least_unscreened_plasma_energy_over_polarisations_eV": 4.77, "polarisation_of_plasmon_and_onset": "in the direction in which the crystal conducts best", "lowest_plasmon_eV": 11.92, "interband_onset_eV": null, "reflectance_percent": {"450 nm": 70, "550 nm": 71, "633 nm": 71, "650 nm": 72}, "permittivity_at_633_nm": {"ε1": -15, "ε2": 21}, "interband_ε2": {"0.5 eV": 86, "0.75 eV": 44, "1 eV": 38, "1.25 eV": 37, "1.5 eV": 32, "2 eV": 20, "3 eV": 8.1, "5 eV": 3.6}, "plasmonic_quality_−ε1/ε2_at_633_nm": 0.73, "colour_CIELAB": {"L*": 88, "a*": -1, "b*": 1, "C*": 1}, "sunlight_absorbed_by_an_opaque_piece_percent": 26, "daylight_through_a_10_nm_film_percent": 21, "width_of_hyperbolic_range_eV": 0.0, "absorption_of_a_small_sphere_in_water_um2_per_um3": {"400 to 700 nm": 15, "700 to 1350 nm": 3.2}, "mean_interband_ε2_from_800_to_2500_nm": 43}, "structure": {"cell": {"a": 13.83, "b": 4.421, "c": 7.094, "beta": 118.46}, "sites": [["Mg", "2a", 0, 0, 0], ["Mg", "4i", 0.1102, 0, 0.7209], ["Pd", "4i", 0.3691, 0, 0.0022], ["In", "4i", 0.2397, 0, 0.2266], ["In", "4i", 0.42, 0, 0.6594]], "relaxed_in": "r²SCAN", "starting_structure": "a calculated one from the Alexandria database"}, "ground_state": {"method": "r²SCAN", "program": "dft", "energy_above_hull_meV_per_atom": 61, "magnetic_order": "none"}, "notes_on_the_results": {"notes": ["The free electrons' plasma energy is 5.89 eV (6.7 along b, 6.0 nearly perpendicular to the ab plane and 4.8 at 6° from a). The plasmon is given for light polarised in the direction in which the crystal conducts best. With the transitions between bands, the lowest plasmon lies at 11.92 eV, where that polarisation's ε₁ rises through zero and ε₂, with the free electrons' part, is 0.67.", "For light polarised in the direction in which the crystal conducts best, the ε₂ of the transitions between bands is already over 1 at 0.3 eV, the lowest energy that is looked at, so no onset is given. A clear window, in which it stays under 1 just above the plasmon, is looked for only where the plasmon lies under 5 eV.", "At 633 nm, depending on the polarisation, the reflectance runs from 68 to 75%, a contrast of 7 points.", "The absorption of a small sphere of it in water has no strong, clear peak between 0.5 and 5 eV, but rises to 150 μm² per μm³ by 5 eV. The sphere's plasmon needs ε₁ near −3.5 and a small ε₂."]}, "run_times": {"this_property": ["r²SCAN single point with independent-particle optics (9 atoms, 320 k-points, 80-point k-mesh for the optics, 126 bands, k·p interpolation between the k-points): 2.0 min on 4 vCPUs (Intel Xeon)."]}}